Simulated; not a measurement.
{"formula": "Ti4SnC2Sb", "space_group": "P-6m2", "property": "Mössbauer parameters", "of": {"nucleus": "121Sb"}, "method": {"name": "r²SCAN", "program": "dft", "known_error": "In our tests its isomer shifts missed 16 measured ones by 0.5 mm/s on average, and its quadrupole couplings missed 83 measured ones of various elements, three of them Sb's, by 10% in the median."}, "notes": ["The parameters are for atoms at rest. Velocities are for the γ ray of 37.13 keV. The coupling is eQVzz, for the ground level's tabulated quadrupole moment Q of −543 mb (Stone, IAEA, INDC(NDS)-0833, 2021).", "The isomer shift is against InSb, from the density at the nucleus by a straight line that is fitted to the measured shifts of 16 sites. In our tests that line put InSb itself at +0.47 mm/s, and not at zero. How well it ranks similar crystals hasn't been tested.", "Spin–orbit coupling is left out, which can move the gradients at and beside Sn and Sb. In our tests it moved some heavy elements' by next to nothing, and Bi's in Bi₂Se₃ by over half."], "structure": {"cell": {"a": 3.202, "c": 13.429}, "sites": [["Ti", "2g", 0, 0, 0.336], ["Ti", "2h", "1/3", "2/3", 0.1723], ["Sn", "1a", 0, 0, 0], ["C", "2i", "2/3", "1/3", 0.2537], ["Sb", "1d", "1/3", "2/3", 0.5]], "relaxed_in": "r²SCAN", "starting_structure": "a calculated one from the Open Quantum Materials Database"}, "values": {"sites": {"Sb": {"isomer_shift_mm_per_s": 0.0, "quadrupole_coupling_mm_per_s": 11.25, "Vzz_1e21_V_per_m2": -25.7, "asymmetry": 0, "Vzz_axis": "along c"}}}, "ground_state": {"method": "r²SCAN", "program": "dft", "energy_above_hull_meV_per_atom": 32, "magnetic_order": "none"}, "notes_on_the_results": {"notes": ["By Löwdin's projections, Sb's valence shell holds 1.63 s and 3.61 p electrons, of which the p orbital along the axis of Vzz holds 1.39 electrons, and the two across it 1.11 each on average. These counts move charge from anions to cations, so they compare only between sites with like neighbours, and to about 0.03 electron. In our tests such counts followed large changes of a gradient, but not always those of about 10%. In a few test crystals an s electron was worth about −19 mm/s of shift, and a p electron +1."]}, "run_times": {"this_property": ["r²SCAN single point with electric field gradients (8 atoms, 3,750 k-points): 16 s on 16 vCPUs (AMD EPYC).", "r²SCAN single point with electric field gradients (8 atoms, 2,000 k-points): 28 s on 4 vCPUs (AMD EPYC).", "r²SCAN single point (8 atoms, 900 k-points): 24 s on 4 vCPUs (AMD EPYC).", "Together these used 7.7 vCPU-minutes."]}}